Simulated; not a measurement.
{"formula": "Mg14FeVO16", "space_group": "Pmmm", "property": "infrared spectrum", "method": {"name": "r²SCAN+U (U = 2.5 eV on Fe and 1 eV on V), from the harmonic vibrations at Γ and the Born charges, with those charges from Berry phases, and with the electronic permittivity in HSE06", "program": "dft", "known_error": "In our tests of r²SCAN on 200 measured infrared and Raman lines of 41 crystals, half of the frequencies were within 1.6% and nine in ten within 7%, soft ones worst, but no intensity was compared with a measurement; none of those tests was on a magnet."}, "notes": ["In our tests HSE06's electronic permittivity was 5% below the measured one in MnO, and 7 to 25% below PBEsol+U's in four oxides.", "By symmetry, the optical modes are 12Ag + 6B1g + 6B2g + 12B3g, seen in Raman spectra alone; 19B1u + 19B2u + 17B3u, seen in infrared spectra alone; and 2Au, seen in neither.", "Only a few kinds of bond are examined in naming a mode's motion, so it may also stretch others.", "The lines are at their harmonic, transverse frequencies. Stability away from Γ wasn't calculated. Intensities are areas, averaged over directions and for a mole of the formula as it's written. A relative one has the largest as 100, and is null where symmetry forbids the line. Brackets give the direction of the field that is absorbed. Only the main shares of the kinetic energy are given.", "The remaining notes are on the crystal's structure and ground state.", "In our tests on oxides, the gap in r²SCAN with a U missed measured ones by 0.5 eV on average, and was about as often too wide as too narrow.", "r²SCAN+U can choose the wrong magnetic order, or give one to a crystal that really has none."], "caution": "Some of these results are doubtful; see the notes after them.", "structure": {"cell": {"a": 4.234, "b": 8.413, "c": 8.465}, "sites": [["Mg", "1a", 0, 0, 0], ["Mg", "1e", 0, 0.5, 0], ["Mg", "2o", 0.5, 0.2495, 0], ["Mg", "2p", 0.5, 0.249, 0.5], ["Mg", "2s", 0.5, 0, 0.2504], ["Mg", "2t", 0.5, 0.5, 0.249], ["Mg", "4u", 0, 0.2491, 0.248], ["Fe", "1c", 0, 0, 0.5], ["V", "1g", 0, 0.5, 0.5], ["O", "1b", 0.5, 0, 0], ["O", "1d", 0.5, 0, 0.5], ["O", "1f", 0.5, 0.5, 0], ["O", "1h", 0.5, 0.5, 0.5], ["O", "2m", 0, 0.251, 0], ["O", "2n", 0, 0.2468, 0.5], ["O", "2q", 0, 0, 0.242], ["O", "2r", 0, 0.5, 0.2457], ["O", "4v", 0.5, 0.2504, 0.251]], "relaxed_in": "r²SCAN+U (U = 2.5 eV on Fe and 1 eV on V)", "starting_structure": "a calculated one from the Materials Project"}, "values": {"infrared_active_lines": 55, "strongest_line_cm-1": 379, "its_intensity_km_per_mol": 5391, "total_intensity_km_per_mol": 19164, "highest_polar_longitudinal_frequency_cm-1": 710, "lines": [{"frequency_cm-1": 184, "symmetry": "B3u (∥ a)", "relative_intensity": 0, "raman_active": false, "kinetic_energy": "Fe 55%, Mg 26%, O 19%"}, {"frequency_cm-1": 184, "symmetry": "B2u (∥ b)", "relative_intensity": 0, "raman_active": false, "kinetic_energy": "Fe 47%, Mg 27%, O 17%"}, {"frequency_cm-1": 189, "symmetry": "B1u (∥ c)", "relative_intensity": 0, "raman_active": false, "kinetic_energy": "Fe 48%, Mg 21%, V 16%"}, {"frequency_cm-1": 194, "symmetry": "B3u (∥ a)", "relative_intensity": 0, "raman_active": false, "kinetic_energy": "V 44%, Mg 30%, O 24%"}, {"frequency_cm-1": 203, "symmetry": "B1g", "relative_intensity": null, "raman_active": true, "kinetic_energy": "Mg 67%, O 33%"}, {"frequency_cm-1": 209, "symmetry": "B2g", "relative_intensity": null, "raman_active": true, "kinetic_energy": "Mg 72%, O 28%"}, {"frequency_cm-1": 213, "symmetry": "B3g", "relative_intensity": null, "raman_active": true, "kinetic_energy": "Mg 71%, O 29%"}, {"frequency_cm-1": 214, "symmetry": "B3g", "relative_intensity": null, "raman_active": true, "kinetic_energy": "Mg 70%, O 30%"}, {"frequency_cm-1": 235, "symmetry": "B2u (∥ b)", "relative_intensity": 1, "raman_active": false, "kinetic_energy": "Mg 39%, V 28%, Fe 23%"}, {"frequency_cm-1": 236, "symmetry": "B1u (∥ c)", "relative_intensity": 0, "raman_active": false, "kinetic_energy": "Mg 40%, Fe 30%, V 16%"}, {"frequency_cm-1": 260, "symmetry": "B3g", "relative_intensity": null, "raman_active": true, "kinetic_energy": "Mg 90%"}, {"frequency_cm-1": 263, "symmetry": "Ag", "relative_intensity": null, "raman_active": true, "kinetic_energy": "Mg 97%"}, {"frequency_cm-1": 265, "symmetry": "B1u (∥ c)", "relative_intensity": 1, "raman_active": false, "kinetic_energy": "Mg 60%, V 27%"}, {"frequency_cm-1": 265, "symmetry": "B3u (∥ a)", "relative_intensity": 0, "raman_active": false, "kinetic_energy": "Mg 68%, O 16%, Fe 16%"}, {"frequency_cm-1": 271, "symmetry": "B2u (∥ b)", "relative_intensity": 0, "raman_active": false, "kinetic_energy": "Mg 66%, O 17%"}, {"frequency_cm-1": 273, "symmetry": "B3u (∥ a)", "relative_intensity": 0, "raman_active": false, "kinetic_energy": "Mg 61%, V 21%, O 17%"}, {"frequency_cm-1": 285, "symmetry": "B1u (∥ c)", "relative_intensity": 0, "raman_active": false, "kinetic_energy": "Mg 84%"}, {"frequency_cm-1": 286, "symmetry": "B3u (∥ a)", "relative_intensity": 0, "raman_active": false, "kinetic_energy": "Mg 85%"}, {"frequency_cm-1": 288, "symmetry": "B2u (∥ b)", "relative_intensity": 0, "raman_active": false, "kinetic_energy": "Mg 83%, O 17%"}, {"frequency_cm-1": 296, "symmetry": "B1g", "relative_intensity": null, "raman_active": true, "kinetic_energy": "Mg 83%, O 17%"}, {"frequency_cm-1": 300, "symmetry": "B2u (∥ b)", "relative_intensity": 1, "raman_active": false, "kinetic_energy": "Mg 56%, O 18%, V 17%"}, {"frequency_cm-1": 310, "symmetry": "B2g", "relative_intensity": null, "raman_active": true, "kinetic_energy": "Mg 89%"}, {"frequency_cm-1": 312, "symmetry": "B1u (∥ c)", "relative_intensity": 0, "raman_active": false, "kinetic_energy": "Mg 63%, O 33%"}, {"frequency_cm-1": 318, "symmetry": "Au", "relative_intensity": null, "raman_active": false, "kinetic_energy": "Mg 93%"}, {"frequency_cm-1": 323, "symmetry": "Ag", "relative_intensity": null, "raman_active": true, "kinetic_energy": "Mg 71%, O 29%"}, {"frequency_cm-1": 327, "symmetry": "B1u (∥ c)", "relative_intensity": 2, "raman_active": false, "kinetic_energy": "Mg 78%, O 16%"}, {"frequency_cm-1": 330, "symmetry": "Ag", "relative_intensity": null, "raman_active": true, "kinetic_energy": "Mg 72%, O 28%"}, {"frequency_cm-1": 333, "symmetry": "B2u (∥ b)", "relative_intensity": 0, "raman_active": false, "kinetic_energy": "Mg 74%, O 24%"}, {"frequency_cm-1": 336, "symmetry": "Ag", "relative_intensity": null, "raman_active": true, "kinetic_energy": "Mg 99%"}, {"frequency_cm-1": 339, "symmetry": "B1u (∥ c)", "relative_intensity": 0, "raman_active": false, "kinetic_energy": "Mg 67%, O 17%, V 16%"}, {"frequency_cm-1": 345, "symmetry": "Ag", "relative_intensity": null, "raman_active": true, "kinetic_energy": "Mg 100%"}, {"frequency_cm-1": 349, "symmetry": "B3u (∥ a)", "relative_intensity": 0, "raman_active": false, "kinetic_energy": "Mg 87%"}, {"frequency_cm-1": 353, "symmetry": "B2u (∥ b)", "relative_intensity": 0, "raman_active": false, "kinetic_energy": "Mg 79%"}, {"frequency_cm-1": 355, "symmetry": "B3u (∥ a)", "relative_intensity": 0, "raman_active": false, "kinetic_energy": "Mg 96%"}, {"frequency_cm-1": 358, "symmetry": "B3g", "relative_intensity": null, "raman_active": true, "kinetic_energy": "O 84%, Mg 16%", "motion": "stretches Mg–O"}, {"frequency_cm-1": 361, "symmetry": "B1g", "relative_intensity": null, "raman_active": true, "kinetic_energy": "Mg 97%"}, {"frequency_cm-1": 363, "symmetry": "B2u (∥ b)", "relative_intensity": 0, "raman_active": false, "kinetic_energy": "O 75%, Mg 24%"}, {"frequency_cm-1": 365, "symmetry": "B3g", "relative_intensity": null, "raman_active": true, "kinetic_energy": "Mg 91%"}, {"frequency_cm-1": 368, "symmetry": "B2g", "relative_intensity": null, "raman_active": true, "kinetic_energy": "Mg 99%"}, {"frequency_cm-1": 368, "symmetry": "B1u (∥ c)", "relative_intensity": 0, "raman_active": false, "kinetic_energy": "O 72%, Mg 28%", "motion": "stretches Mg–O"}, {"frequency_cm-1": 374, "symmetry": "B3g", "relative_intensity": null, "raman_active": true, "kinetic_energy": "Mg 98%"}, {"frequency_cm-1": 379, "symmetry": "B3u (∥ a)", "relative_intensity": 100, "raman_active": false, "kinetic_energy": "O 61%, Mg 38%", "motion": "stretches Mg–O"}, {"frequency_cm-1": 388, "symmetry": "B1u (∥ c)", "relative_intensity": 89, "raman_active": false, "kinetic_energy": "O 59%, Mg 41%", "motion": "stretches Mg–O"}, {"frequency_cm-1": 393, "symmetry": "B3g", "relative_intensity": null, "raman_active": true, "kinetic_energy": "O 56%, Mg 44%", "motion": "stretches Mg–O"}, {"frequency_cm-1": 396, "symmetry": "B2g", "relative_intensity": null, "raman_active": true, "kinetic_energy": "O 71%, Mg 29%", "motion": "stretches Mg–O"}, {"frequency_cm-1": 396, "symmetry": "B2u (∥ b)", "relative_intensity": 6, "raman_active": false, "kinetic_energy": "Mg 69%, O 26%"}, {"frequency_cm-1": 397, "symmetry": "B1g", "relative_intensity": null, "raman_active": true, "kinetic_energy": "O 63%, Mg 37%", "motion": "stretches Mg–O"}, {"frequency_cm-1": 402, "symmetry": "B2u (∥ b)", "relative_intensity": 98, "raman_active": false, "kinetic_energy": "O 58%, Mg 42%", "motion": "stretches Mg–O"}, {"frequency_cm-1": 404, "symmetry": "B1u (∥ c)", "relative_intensity": 6, "raman_active": false, "kinetic_energy": "Mg 60%, O 35%"}, {"frequency_cm-1": 406, "symmetry": "B3u (∥ a)", "relative_intensity": 0, "raman_active": false, "kinetic_energy": "Mg 90%", "motion": "stretches Mg–O"}, {"frequency_cm-1": 408, "symmetry": "B1u (∥ c)", "relative_intensity": 0, "raman_active": false, "kinetic_energy": "Mg 79%, O 20%"}, {"frequency_cm-1": 408, "symmetry": "B3u (∥ a)", "relative_intensity": 0, "raman_active": false, "kinetic_energy": "O 76%, Mg 23%", "motion": "stretches Mg–O"}, {"frequency_cm-1": 409, "symmetry": "Ag", "relative_intensity": null, "raman_active": true, "kinetic_energy": "O 90%"}, {"frequency_cm-1": 412, "symmetry": "B3u (∥ a)", "relative_intensity": 4, "raman_active": false, "kinetic_energy": "O 73%, Mg 26%", "motion": "stretches Mg–O"}, {"frequency_cm-1": 415, "symmetry": "B3g", "relative_intensity": null, "raman_active": true, "kinetic_energy": "O 55%, Mg 45%", "motion": "stretches Mg–O"}, {"frequency_cm-1": 416, "symmetry": "B2u (∥ b)", "relative_intensity": 0, "raman_active": false, "kinetic_energy": "Mg 96%"}, {"frequency_cm-1": 417, "symmetry": "B1u (∥ c)", "relative_intensity": 1, "raman_active": false, "kinetic_energy": "O 78%, Mg 22%", "motion": "stretches Mg–O"}, {"frequency_cm-1": 420, "symmetry": "B3g", "relative_intensity": null, "raman_active": true, "kinetic_energy": "O 62%, Mg 38%", "motion": "stretches Mg–O"}, {"frequency_cm-1": 422, "symmetry": "Ag", "relative_intensity": null, "raman_active": true, "kinetic_energy": "Mg 73%, O 27%"}, {"frequency_cm-1": 427, "symmetry": "B3u (∥ a)", "relative_intensity": 0, "raman_active": false, "kinetic_energy": "O 86%", "motion": "stretches Mg–O"}, {"frequency_cm-1": 429, "symmetry": "B1g", "relative_intensity": null, "raman_active": true, "kinetic_energy": "O 84%, Mg 16%", "motion": "stretches Mg–O"}, {"frequency_cm-1": 430, "symmetry": "B2u (∥ b)", "relative_intensity": 2, "raman_active": false, "kinetic_energy": "O 73%, Mg 25%", "motion": "stretches Mg–O"}, {"frequency_cm-1": 431, "symmetry": "B2g", "relative_intensity": null, "raman_active": true, "kinetic_energy": "O 89%", "motion": "stretches Mg–O"}, {"frequency_cm-1": 435, "symmetry": "B1u (∥ c)", "relative_intensity": 0, "raman_active": false, "kinetic_energy": "O 73%, Mg 26%", "motion": "stretches Mg–O"}, {"frequency_cm-1": 438, "symmetry": "B2u (∥ b)", "relative_intensity": 0, "raman_active": false, "kinetic_energy": "O 98%", "motion": "stretches Mg–O"}, {"frequency_cm-1": 444, "symmetry": "Au", "relative_intensity": null, "raman_active": false, "kinetic_energy": "O 93%", "motion": "stretches Mg–O"}, {"frequency_cm-1": 445, "symmetry": "B2u (∥ b)", "relative_intensity": 0, "raman_active": false, "kinetic_energy": "O 84%, Mg 16%", "motion": "stretches Mg–O"}, {"frequency_cm-1": 445, "symmetry": "B1u (∥ c)", "relative_intensity": 0, "raman_active": false, "kinetic_energy": "O 93%", "motion": "stretches Mg–O"}, {"frequency_cm-1": 453, "symmetry": "B3u (∥ a)", "relative_intensity": 1, "raman_active": false, "kinetic_energy": "O 92%", "motion": "stretches Mg–O"}, {"frequency_cm-1": 460, "symmetry": "Ag", "relative_intensity": null, "raman_active": true, "kinetic_energy": "O 97%"}, {"frequency_cm-1": 466, "symmetry": "B2u (∥ b)", "relative_intensity": 2, "raman_active": false, "kinetic_energy": "O 88%", "motion": "stretches Mg–O"}, {"frequency_cm-1": 470, "symmetry": "B1u (∥ c)", "relative_intensity": 10, "raman_active": false, "kinetic_energy": "O 78%, Mg 17%", "motion": "stretches Mg–O"}, {"frequency_cm-1": 477, "symmetry": "B3u (∥ a)", "relative_intensity": 0, "raman_active": false, "kinetic_energy": "O 98%", "motion": "stretches Mg–O"}, {"frequency_cm-1": 479, "symmetry": "B3g", "relative_intensity": null, "raman_active": true, "kinetic_energy": "O 95%", "motion": "stretches Mg–O"}, {"frequency_cm-1": 480, "symmetry": "Ag", "relative_intensity": null, "raman_active": true, "kinetic_energy": "O 95%"}, {"frequency_cm-1": 480, "symmetry": "B1g", "relative_intensity": null, "raman_active": true, "kinetic_energy": "O 99%", "motion": "stretches Mg–O"}, {"frequency_cm-1": 483, "symmetry": "B2g", "relative_intensity": null, "raman_active": true, "kinetic_energy": "O 100%", "motion": "stretches Mg–O"}, {"frequency_cm-1": 495, "symmetry": "B3g", "relative_intensity": null, "raman_active": true, "kinetic_energy": "O 98%", "motion": "stretches Mg–O"}, {"frequency_cm-1": 498, "symmetry": "B1u (∥ c)", "relative_intensity": 0, "raman_active": false, "kinetic_energy": "O 88%", "motion": "stretches Mg–O"}, {"frequency_cm-1": 506, "symmetry": "B3u (∥ a)", "relative_intensity": 2, "raman_active": false, "kinetic_energy": "O 94%", "motion": "stretches Fe–O"}, {"frequency_cm-1": 507, "symmetry": "B2u (∥ b)", "relative_intensity": 7, "raman_active": false, "kinetic_energy": "O 92%", "motion": "stretches Fe–O and Mg–O"}, {"frequency_cm-1": 528, "symmetry": "B3u (∥ a)", "relative_intensity": 5, "raman_active": false, "kinetic_energy": "O 84%, V 16%"}, {"frequency_cm-1": 529, "symmetry": "B1u (∥ c)", "relative_intensity": 5, "raman_active": false, "kinetic_energy": "O 92%"}, {"frequency_cm-1": 540, "symmetry": "B3u (∥ a)", "relative_intensity": 4, "raman_active": false, "kinetic_energy": "O 96%"}, {"frequency_cm-1": 543, "symmetry": "B2u (∥ b)", "relative_intensity": 0, "raman_active": false, "kinetic_energy": "O 96%"}, {"frequency_cm-1": 559, "symmetry": "B2u (∥ b)", "relative_intensity": 0, "raman_active": false, "kinetic_energy": "O 85%"}, {"frequency_cm-1": 574, "symmetry": "B1u (∥ c)", "relative_intensity": 0, "raman_active": false, "kinetic_energy": "O 78%, Mg 20%"}, {"frequency_cm-1": 574, "symmetry": "B3g", "relative_intensity": null, "raman_active": true, "kinetic_energy": "O 71%, Mg 29%", "motion": "stretches Mg–O"}, {"frequency_cm-1": 600, "symmetry": "B1u (∥ c)", "relative_intensity": 0, "raman_active": false, "kinetic_energy": "O 76%, Mg 22%"}, {"frequency_cm-1": 611, "symmetry": "Ag", "relative_intensity": null, "raman_active": true, "kinetic_energy": "O 80%, Mg 20%"}, {"frequency_cm-1": 611, "symmetry": "B2u (∥ b)", "relative_intensity": 0, "raman_active": false, "kinetic_energy": "O 70%, Mg 30%"}, {"frequency_cm-1": 632, "symmetry": "Ag", "relative_intensity": null, "raman_active": true, "kinetic_energy": "O 74%, Mg 26%"}, {"frequency_cm-1": 635, "symmetry": "Ag", "relative_intensity": null, "raman_active": true, "kinetic_energy": "O 76%, Mg 24%"}]}, "ground_state": {"method": "r²SCAN+U", "program": "dft", "energy_above_hull_meV_per_atom": 31, "magnetic_order": "antiferromagnetic"}, "notes_on_the_results": {"notes": ["The second strongest line, at 402 cm⁻¹, is 98% as strong as the strongest, so a small error could make them change places.", "The Born charges, as means over directions and each element's atoms, are 2.01 for Mg, 2.23 for Fe, 1.67 for V and −2.00 for O. A line's dipole needn't follow from the mean Born charges, since their principal values run from 1.83 to 2.83 for Fe and from −2.69 to −1.55 for O.", "The remaining notes are on the crystal's structure and ground state.", "The lowest calculated mixture of competing phases rests on the fitted energy of Fe, with which that metal's compounds are usually off by 0.1 eV for each of its atoms, and seldom by over 0.3. Alloys and other metal-rich compounds of Fe are left out in r²SCAN+U, and one of them might lower the mixture."]}, "run_times": {"this_property": ["r²SCAN+U finite-difference Γ-point phonons with their ground state (64 atoms, 36 k-points, spin-polarised): 2.7 h on 16 vCPUs (AMD EPYC).", "r²SCAN+U single point with Berry-phase polarisation, 49 runs (64 atoms, 4×4×4 k-mesh, spin-polarised): 35 s to 9.2 min each on 16 vCPUs, summing to 2.4 h.", "HSE06 single point (64 atoms, 3×3×3 k-mesh, spin-polarised): 60 min on 16 vCPUs (Intel Xeon).", "HSE06 DFPT permittivity and Born charges with their ground state (64 atoms, 3×3×3 k-mesh, further k-points of its own for the field's response, spin-polarised): 37 min on 32 vCPUs (Intel Xeon).", "Together these used 116 vCPU-hours."]}}